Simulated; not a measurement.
{"series": "A radical breaks one of a surface atom's bonds (the etchant: H; the surface: Si₀.₅Ge₀.₅(100)-(2×1), with one Cl on each dimer atom; the site: 5; the atom's end groups: Cl₂; the atom's bonds to the solid: 2; the atom that the radical attacks: the reacting one; the earlier steps: 1 × Cl₂; the kind of bond: one to the solid)", "what_changes": "the bond", "about": "These values are gathered from the members' own records, and the series may have further members that aren't given here. A pair of members is compared in the methods that have both. The methods disagree on it if two put it in opposite orders, each by more than any stated margin, and it's otherwise too close to tell if one is within that margin. Signs are counted likewise. A percentage is null where the mean size is within the margin. Agreement between methods doesn't show that they're right.", "quantities": [{"quantity": "the adsorption energy, in eV", "methods_and_checks": ["Plane-wave PAW DFT on slabs in VASP 6.6.1, with no zero-point terms. A learned potential proposed the structures, r²SCAN+rVV10 converged them, and any other method is a single point on those. For five abstractions of H from silanes and germane by H or Br atoms in the gas, whose measured activation energies are 0.03 to 0.22 eV, r²SCAN+rVV10 and HSE06-D3(BJ) gave no barrier, and CCSD(T) on r²SCAN+rVV10's paths was 67% too low, so all missed our mark. The highest step of one atom's removal didn't predict the measured activation energies of eight whole etches of Si and SiO₂, and missed our mark. Three of those, all by halogens or their atoms, had a stage for which no path to a stable product was found, and the other five were off by 0.8 eV on average (about 80%). These checks, and any counts of repeated searches, are from calculations in our DFT code, another code. The quickest 26 of 28 steps that were searched afresh in both codes had the same sort of outcome, though in one a search found only a part of the path. Their r²SCAN+rVV10 barriers and other energies differed by a mean 0.018 eV (under 2%), and by at most 0.05 eV but for two reaction energies (0.13 and 0.28 eV), whose searches probably found different products. The other 2 weren't compared. RPBE has no dispersion term, so can put a state that dispersion binds, as it does a large adsorbed molecule, far too high. The methods' agreement is therefore also counted without it. A value “on a cluster” is a hybrid's on the slab, corrected to the named method on a cluster that is cut from it, and so isn't independent of that hybrid's."], "members": [{"member": "to *Ge (a back bond)", "note": "Its own record lists a doubt. Its layer is crowded, and the value includes that strain or its relief.", "r²SCAN+rVV10": -0.06, "HSE06-D3(BJ)": -0.03, "rev-vdW-DF2": -0.07, "RPBE": 0.07, "ωB97M-V on a cluster": 0.0}, {"member": "to *Si (a back bond)", "note": "Its own record lists a doubt. Its layer is crowded, and the value includes that strain or its relief.", "r²SCAN+rVV10": -0.06, "HSE06-D3(BJ)": -0.02, "rev-vdW-DF2": -0.07, "RPBE": 0.07, "ωB97M-V on a cluster": 0.02}], "agreement": {"margin": 0.03, "all methods but RPBE and ωB97M-V on a cluster": {"on_each_member's_sign": {"agree": 0, "disagree": 0, "too_close_to_tell": 2}, "on_each_pair's_order": {"agree": 0, "disagree": 0, "too_close_to_tell": 1}}, "all methods": {"on_each_member's_sign": {"agree": 0, "disagree": 2}, "on_each_pair's_order": {"agree": 0, "disagree": 0, "too_close_to_tell": 1}}, "HSE06-D3(BJ) against r²SCAN+rVV10": {"on_each_member's_sign": {"agree": 0, "disagree": 0, "too_close_to_tell": 2}, "on_each_pair's_order": {"agree": 0, "disagree": 0, "too_close_to_tell": 1}, "mean_difference": 0.035, "mean_absolute_difference_as_percent_of_the_mean_size": 58.3, "mean_absolute_difference_in_changes_between_members_as_percent_of_their_mean_size": null}, "rev-vdW-DF2 against r²SCAN+rVV10": {"on_each_member's_sign": {"agree": 2, "disagree": 0}, "on_each_pair's_order": {"agree": 0, "disagree": 0, "too_close_to_tell": 1}, "mean_difference": -0.01, "mean_absolute_difference_as_percent_of_the_mean_size": 16.7, "mean_absolute_difference_in_changes_between_members_as_percent_of_their_mean_size": null}, "RPBE against r²SCAN+rVV10": {"on_each_member's_sign": {"agree": 0, "disagree": 2}, "on_each_pair's_order": {"agree": 0, "disagree": 0, "too_close_to_tell": 1}, "mean_difference": 0.13, "mean_absolute_difference_as_percent_of_the_mean_size": 216.7, "mean_absolute_difference_in_changes_between_members_as_percent_of_their_mean_size": null}, "ωB97M-V on a cluster against r²SCAN+rVV10": {"on_each_member's_sign": {"agree": 0, "disagree": 0, "too_close_to_tell": 2}, "on_each_pair's_order": {"agree": 0, "disagree": 0, "too_close_to_tell": 1}, "mean_difference": 0.07, "mean_absolute_difference_as_percent_of_the_mean_size": 116.7, "mean_absolute_difference_in_changes_between_members_as_percent_of_their_mean_size": null}}}, {"quantity": "the reaction energy, in eV", "methods_and_checks": ["Plane-wave PAW DFT on slabs in VASP 6.6.1, with no zero-point terms. A learned potential proposed the structures, r²SCAN+rVV10 converged them, and any other method is a single point on those. For five abstractions of H from silanes and germane by H or Br atoms in the gas, whose measured activation energies are 0.03 to 0.22 eV, r²SCAN+rVV10 and HSE06-D3(BJ) gave no barrier, and CCSD(T) on r²SCAN+rVV10's paths was 67% too low, so all missed our mark. The highest step of one atom's removal didn't predict the measured activation energies of eight whole etches of Si and SiO₂, and missed our mark. Three of those, all by halogens or their atoms, had a stage for which no path to a stable product was found, and the other five were off by 0.8 eV on average (about 80%). These checks, and any counts of repeated searches, are from calculations in our DFT code, another code. The quickest 26 of 28 steps that were searched afresh in both codes had the same sort of outcome, though in one a search found only a part of the path. Their r²SCAN+rVV10 barriers and other energies differed by a mean 0.018 eV (under 2%), and by at most 0.05 eV but for two reaction energies (0.13 and 0.28 eV), whose searches probably found different products. The other 2 weren't compared. RPBE has no dispersion term, so can put a state that dispersion binds, as it does a large adsorbed molecule, far too high. The methods' agreement is therefore also counted without it. A value “on a cluster” is a hybrid's on the slab, corrected to the named method on a cluster that is cut from it, and so isn't independent of that hybrid's."], "members": [{"member": "to *Ge (a back bond)", "note": "Its own record lists a doubt. Its layer is crowded, and the value includes that strain or its relief. It's to the lowest product found. The path's own is -1.85 eV in r²SCAN+rVV10.", "r²SCAN+rVV10": -1.95, "HSE06-D3(BJ)": -1.87, "rev-vdW-DF2": -1.94, "RPBE": -1.62}, {"member": "to *Si (a back bond)", "note": "Its own record lists a doubt. Its layer is crowded, and the value includes that strain or its relief. It's to the lowest product found. The path's own is -1.45 eV in r²SCAN+rVV10.", "r²SCAN+rVV10": -2.05, "HSE06-D3(BJ)": -1.96, "rev-vdW-DF2": -2.0, "RPBE": -1.86}], "agreement": {"margin": 0.03, "all methods but RPBE": {"on_each_member's_sign": {"agree": 2, "disagree": 0}, "on_each_pair's_order": {"agree": 1, "disagree": 0}}, "all methods": {"on_each_member's_sign": {"agree": 2, "disagree": 0}, "on_each_pair's_order": {"agree": 1, "disagree": 0}}, "HSE06-D3(BJ) against r²SCAN+rVV10": {"on_each_member's_sign": {"agree": 2, "disagree": 0}, "on_each_pair's_order": {"agree": 1, "disagree": 0}, "mean_difference": 0.085, "mean_absolute_difference_as_percent_of_the_mean_size": 4.2, "mean_absolute_difference_in_changes_between_members_as_percent_of_their_mean_size": 10.0}, "rev-vdW-DF2 against r²SCAN+rVV10": {"on_each_member's_sign": {"agree": 2, "disagree": 0}, "on_each_pair's_order": {"agree": 1, "disagree": 0}, "mean_difference": 0.03, "mean_absolute_difference_as_percent_of_the_mean_size": 1.5, "mean_absolute_difference_in_changes_between_members_as_percent_of_their_mean_size": 40.0}, "RPBE against r²SCAN+rVV10": {"on_each_member's_sign": {"agree": 2, "disagree": 0}, "on_each_pair's_order": {"agree": 1, "disagree": 0}, "mean_difference": 0.26, "mean_absolute_difference_as_percent_of_the_mean_size": 13.0, "mean_absolute_difference_in_changes_between_members_as_percent_of_their_mean_size": 140.0}}}]}